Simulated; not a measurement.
{"formula": "WTe2", "space_group": "C2/m", "property": "band gap", "method": {"name": "HSE06, without phonons or spin–orbit coupling, but for the values that name the coupling", "program": "dft", "known_error": "In our tests HSE06 closed several narrow gaps, of up to 0.3 eV, and an optical one of 0.75 eV. A zero can also be false where the real crystal has a lower symmetry."}, "notes": ["The calculation keeps the crystal's symmetry, so it could miss a gap that needs orbitals or charges to order, or atoms to pair.", "The change that spin–orbit coupling makes to the gap is from HSE06 made self-consistent with it.", "A gap that the coupling opens usually lies between inverted bands."], "caution": "The crystal's structure or ground state is in some doubt; see the notes after the results.", "structure": {"cell": {"a": 14.797, "b": 3.494, "c": 6.281, "beta": 102.77}, "sites": [["W", "4i", 0.243, 0, 0.3185], ["Te", "4i", 0.1488, 0, 0.8745], ["Te", "4i", 0.3938, 0, 0.6567]], "relaxed_in": "r²SCAN+rVV10", "starting_structure": "a calculated one from the Alexandria database"}, "values": {"band_gap_eV": 0.0, "band_gap_with_spin_orbit_eV": 0.08}, "measured": ["Measured on WTe2 (1T' monolayer, Pmn21): band gap 0.06 eV (monolayer, film, doped, ARPES).", "Measured on WTe2 (1T', 6-layer polytype): band gap 0.06 eV (quantum spin Hall monolayer on bilayer graphene/6H-SiC, ARPES).", "Measured on WTe2 (1T'): band gap 0.06 eV (monolayer, film, epitaxial, approximate, spin-orbit gap, STS and ARPES)."], "ground_state": {"method": "r²SCAN+rVV10", "program": "dft", "energy_above_hull_meV_per_atom": 0, "band_gap_eV": 0.0, "band_gap_with_spin_orbit_eV": 0.0, "magnetic_order": "none"}, "notes_on_the_results": {"notes": ["The bands touch, cross or nearly do, so any gap is under 0.05 eV.", "The band edges aren't followed once the gap has closed, so how far the bands overlap or have crossed is unknown.", "The remaining notes are on the crystal's structure and ground state.", "The ground state's bands, in r²SCAN+rVV10, touch or overlap only slightly, and that functional can close a real gap."]}, "run_times": {"this_property": ["HSE06 single point with band energies (6 atoms, 135 k-points, bands at 6 k-points): 38 s on 16 vCPUs (AMD EPYC).", "HSE06 single point (6 atoms, 135 k-points): 64 s on 16 vCPUs (AMD EPYC).", "HSE06+SOC single point with band energies, 3 runs (6 atoms, 135 k-points): from 5.8 min (bands at 2 k-points) to 6.5 min (bands at 14 k-points) on 16 vCPUs (AMD EPYC), summing to 18 min.", "Together these used 5.3 vCPU-hours."]}}